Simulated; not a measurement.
{"material": "amorphous Al₄₆Si₄₅Ti₉ oxide", "family": "silicate, aluminate and oxynitride glasses", "design": {"Al": 46, "Mg": 0, "Sr": 0, "La": 0, "Y": 0, "Sc": 0, "Ta": 0, "Ti": 9, "nitrogen": 0}, "nominal_atomic_percent": {"Al": 16.61, "Si": 16.25, "Ti": 3.25, "O": 63.9}, "method": "A learned potential (a NEP fitted to r²SCAN) cooled 16 melts of about 399 atoms from 3614 K at 7 K/ps in LAMMPS. Anions were kept from pairing in the melts, and any percentage of N in the name is of the anions. The densities and neighbours are the potential's, at 300 K, over the 16 that stayed amorphous. The mean coordination counts the anions around a cation, which lie within 2.4 Å of Al, 2.1 Å of Si and 2.55 Å of Ti. The neighbours are counted in the same way. The rest are means over small cells, which the potential quenched faster. r²SCAN in the DFT code relaxed the atoms without spin, in a cell whose volume the potential had set, and HSE06 was run on the result. A gap lies between a cell's highest filled and lowest empty levels at Γ, so tail and defect states count. The formation energy is from the elements' crystals and O₂ and N₂ molecules, with no correction. The quench is many orders of magnitude faster than any real melt's, and the glass has no hydrogen or pores, so a deposited film may be denser or lighter. This composition may crystallise or unmix when it is really melted.", "check_against_measurements": {"summary": "This method's density was compared with 56 measurements on bulk silicate, aluminate and oxynitride glasses, of which 23 were new after the potential's last refit. It was 4% low on average and 11% low at worst, in the only glass with Ta, and a change between two glasses was off by 3.7% (root mean square). Only one glass had Ti, and every one with nitrogen also had Mg, Sr, Sc, Y or La. The number density is the same quantity over the known mean mass, so it has the same errors. No deposited film was compared, and nor was any gap, formation energy or coordination number.", "properties": {"density": {"bar": "met", "least_change_taken_as_resolved": "8%"}, "number density": {"bar": "met", "least_change_taken_as_resolved": "8%"}}}, "density_g_per_cm3": {"mean": 2.552, "standard_error": 0.013}, "atoms_per_nm3": {"mean": 73.802, "standard_error": 0.367}, "mean_coordination": {"mean": 4.223, "standard_error": 0.009}, "formation_energy_ev_per_atom": {"mean": -3.012, "standard_error": 0.004}, "r2scan_gap_ev": {"mean": 3.032, "standard_error": 0.153}, "hse06_gap_ev": {"mean": 4.422, "standard_error": 0.147}, "each_glass_density_g_per_cm3": [2.446, 2.553, 2.533, 2.523, 2.587, 2.6, 2.593, 2.587, 2.632, 2.582, 2.526, 2.606, 2.489, 2.498, 2.509, 2.565], "neighbours": {"Al": {"O": {"number": 4.305, "distance_angstrom": 1.812}}, "Si": {"O": {"number": 4.008, "distance_angstrom": 1.63}}, "Ti": {"O": {"number": 4.885, "distance_angstrom": 1.939}}}, "small_cells": {"asked": 6, "relaxed": 6, "with_hse06": 6, "whose_relaxation_ended_early": 0, "with_crystalline_order": 0}, "run_times": ["a learned potential's quench at 7 K/ps in LAMMPS, 4 melts to a run, 4 runs (399 atoms): 3,368 to 3,436 s each on 4 vCPUs (AMD EPYC).", "a learned potential's quench of 6 small cells in LAMMPS (83 atoms): 184 s on 4 vCPUs (AMD EPYC).", "r²SCAN relaxation, 6 runs (78 to 83 atoms): 31 to 78 s each on 16 vCPUs (AMD EPYC, Intel Xeon).", "r²SCAN single point, 6 runs (78 to 83 atoms): 6 to 14 s each on 16 vCPUs (AMD EPYC, Intel Xeon).", "HSE06 single point, 6 runs (78 to 83 atoms): 13 to 36 s each on 16 vCPUs (AMD EPYC, Intel Xeon)."]}